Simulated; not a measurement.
{"formula": "SrUO4", "space_group": "R-3m", "property": "elastic stiffness", "method": {"name": "r²SCAN, from the stresses under strains of about 1% with the atoms relaxed, at 0 K", "program": "dft", "known_error": "In our tests of r²SCAN on semiconductors and insulators without moments, the bulk modulus was typically 6% from the measured one (167 crystals), and the shear modulus 4%, mostly too high (57)."}, "notes": ["The constants are the independent ones, in Voigt's notation, with x along a and y in the plane of a and b.", "The first three moduli are a polycrystal's, as Hill's means of Reuss's and Voigt's bounds, and they give the sound speeds and the Debye temperature. The hydrostatic bulk modulus is a single crystal's, in the limit of zero pressure. The minimum conductivity is Cahill's estimate of what vibrations alone would carry in the same solid fully disordered, at high temperature, and isn't the crystal's.", "An elastically stable crystal can still have unstable vibrations.", "The values leave out spin–orbit coupling.", "The remaining notes are on the crystal's structure and ground state.", "Where empty 5f levels set the gap, that in r²SCAN can be far narrower than a hybrid functional's, and we haven't tested it against measurement.", "With spin–orbit coupling a gap in r²SCAN is usually too narrow, so it needn't be nearer the real one than the gap without."], "structure": {"cell": {"a": 3.921, "c": 18.556}, "sites": [["Sr", "3a", 0, 0, 0], ["U", "3b", 0, 0, 0.5], ["O", "6c", 0, 0, 0.1402], ["O", "6c", 0, 0, 0.3938]], "relaxed_in": "r²SCAN", "starting_structure": "a calculated one from the Materials Project"}, "values": {"bulk_modulus_GPa": 147, "shear_modulus_GPa": 55.4, "young_modulus_GPa": 148, "poisson_ratio": 0.33, "elastically_stable": true, "elastic_constants_GPa": {"C11": 210, "C12": 148, "C13": 96.4, "C33": 225, "C44": 89.7, "C14": 9.1}, "density_g_per_cm3": 7.86, "hydrostatic_bulk_modulus_GPa": 147, "bulk_modulus_bounds_GPa": [147, 147], "shear_modulus_bounds_GPa": [48.4, 62.4], "universal_anisotropy_index": 1.5, "bulk_over_shear_modulus": 2.65, "young_moduli_along_x_y_z_GPa": [99.2, 99.2, 173], "linear_compressibilities_along_x_y_z_per_TPa": [2.08, 2.08, 2.67], "longitudinal_sound_speed_km_per_s": 5.3, "transverse_sound_speed_km_per_s": 2.65, "mean_sound_speed_km_per_s": 2.98, "debye_temperature_K": 370, "minimum_lattice_thermal_conductivity_W_per_m_K": 1.0}, "ground_state": {"method": "r²SCAN", "program": "dft", "energy_above_hull_meV_per_atom": 0, "magnetic_order": "none"}, "run_times": {"this_property": ["r²SCAN relaxation in a fixed cell for the elastic constants, 4 runs (6 atoms, 256 k-points): from 29 s (3 steps) to 36 s (4 steps) on 4 vCPUs (AMD EPYC), summing to 2.2 min."]}}